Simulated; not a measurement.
{"material": "amorphous SiO₂/largely crystalline HfO₂ with an oxide layer of 50% Hg and 50% La", "family": "dipole layers between amorphous silica and largely crystalline hafnia", "design": {"dopant": "La", "codopant": "Hg", "share": 50}, "added_cations_1e14_per_cm2": {"Hg": 3.63, "La": 3.63}, "method": "Learned potentials made this structure. NEP89 quenched the two films, and PET-MAD relaxed them, and then, with every mass set to 25 u, melted the middle of the stack at 5000 K, held it at 3200 K for 4.5 ps, cooled it to 1400 K in 9 ps and then to 100 K, and relaxed it. r²SCAN at 500 eV (PAW, Γ point, dipole correction) then relaxed it for up to 12 steps, towards 0.12 eV/Å. Atoms tagged 0 stayed where the potentials put them, and those tagged 2 moved as one body. The undoped stacks' and crystalline oxides' values were calculated beforehand in the DFT code, with the same PAW files. A threshold shift is the vacuum step of a blank, which is the same stack with a layer of HfO₂, less this stack's.", "check_against_measurements": "This method missed its check: for six elements, differences between mean shifts were 0.32 V off, where 0.25 was allowed and predicting no change gives 0.44. That supports a large change's direction, and not its size. The other quantities are unchecked. No measured shift was compared for Hg.", "limits": "There is no silicon channel, gate metal or fixed charge, and the layer was put at the interface by hand. The potentials have no explicit long-range electrostatics. PET-MAD's energies favour large dipoles more than r²SCAN's do, so it probably exaggerates differences between layers. The slab's free faces can set its gap. The melt's height is fixed by an assumed volume for each oxide, which the added thickness mostly repeats.", "note": "This is one small glass. Its step scatters from glass to glass by 0.6 to 1.2 V, depending on the layer, so only the mean of many is a prediction. A state's shares are as the DFT code divides it among the atoms, and another division would give other shares.", "zero_of_the_shifts": "The blank only adds HfO₂ to HfO₂, which should shift nothing, yet its vacuum step lies 0.26 ± 0.05 V from that of the stack with no layer, for an unknown cause. So the zero of these shifts is unsure by about that much, and those from the blank were mostly more negative than the measured ones.", "r2SCAN": {"vacuum_step_hafnia_less_silica_eV": -0.87, "slab_gap_eV": 3.437, "highest_filled_state_shares": {"O": 0.92, "Si": 0.0, "Hf": 0.04, "Hg": 0.0, "La": 0.03}, "lowest_empty_state_shares": {"O": 0.55, "Si": 0.05, "Hf": 0.03, "Hg": 0.34, "La": 0.03}, "threshold_shift_V": -0.014, "largest_force_left_eV_per_angstrom": 0.094, "dopants": {"Hg": {"effective_coordination_number": 2.01, "oxygen_bond_angstrom": 1.997, "share_of_its_oxygens_on_Si": 0.62, "share_of_its_oxygens_on_Hf": 0.25}, "La": {"effective_coordination_number": 4.86, "oxygen_bond_angstrom": 2.367, "share_of_its_oxygens_on_Si": 0.06, "share_of_its_oxygens_on_Hf": 0.94}}, "Si_O_Si_bridges": 44, "oxygens_on_one_Si": 8, "O_O_bonds": 0}, "structure_from_the_learned_potentials": {"cell_angstrom": [10.5, 10.5, 29.0], "elements": "O Si O O O O Si O O O Si O O Si O O Si Si Si O O Si O O O Si Si O Si O O O Si O O Si Si O O Si O Si O Si O O O O Si Si O O Si O O Si O O Si O O O O O O O Si O O O Si O O O Hf O O O O O Hf O O Hf O O Hf O O O Hf O O O Hf O O O Hf O Hf O O O O O O O O O O O Hf O O Hf Hf Hf O O Hf O O Hf Hf Hf Hf Hf Hf Hf O O O Hf Hf Hf O O O O O O Hf O O Hg O O La O La La O O Hg O Hg Hg O La O O", "tags": "010010001011001101110100101100110100100110001000000100100001011101101111112212221112112212212112212111222112122222112122222121222111111121111212111111111111111111", "positions_angstrom": [[7.891, 5.193, 6.161], [9.35, 1.767, 10.221], [6.822, 0.282, 7.891], [1.609, 0.13, 7.842], [1.768, 2.062, 10.05], [0.536, 1.276, 5.72], [8.693, 3.921, 6.825], [8.406, 7.182, 7.863], [6.035, 9.567, 12.012], [0.491, 7.145, 7.755], [8.898, 4.676, 9.916], [7.816, 1.757, 9.714], [2.058, 3.404, 5.211], [9.74, 7.282, 8.801], [9.743, 6.086, 9.951], [7.043, 8.832, 9.712], [4.563, 2.6, 8.1], [2.315, 8.079, 11.302], [5.063, 4.514, 15.767], [10.448, 4.519, 16.748], [5.439, 8.671, 7.594], [9.902, 9.349, 10.999], [3.94, 5.146, 5.073], [1.858, 6.798, 5.482], [4.933, 6.054, 9.633], [4.308, 0.776, 5.771], [5.997, 5.686, 10.813], [8.611, 8.742, 11.815], [6.03, 9.64, 8.745], [7.02, 7.79, 5.688], [4.43, 1.184, 11.833], [3.429, 9.205, 11.682], [7.302, 1.797, 8.157], [9.805, 8.746, 9.49], [4.41, 7.724, 5.327], [0.564, 7.515, 6.159], [7.075, 8.54, 11.307], [9.622, 7.086, 5.531], [4.414, 2.258, 5.022], [2.707, 3.434, 10.249], [9.777, 0.49, 11.153], [1.221, 1.483, 8.644], [6.127, 2.892, 8.198], [3.434, 6.524, 5.809], [5.281, 4.691, 11.863], [3.928, 3.719, 7.145], [5.436, 10.142, 5.414], [4.317, 1.161, 7.363], [8.194, 6.815, 6.282], [3.628, 3.622, 5.556], [8.135, 2.38, 6.873], [6.126, 0.532, 15.626], [0.884, 2.815, 6.14], [3.536, 6.479, 7.418], [10.121, 1.435, 8.839], [1.424, 10.497, 6.22], [8.848, 4.271, 8.386], [2.868, 0.084, 5.483], [5.616, 8.594, 5.978], [9.564, 3.363, 10.712], [0.703, 9.109, 5.901], [7.378, 4.944, 10.365], [2.525, 4.865, 9.453], [4.881, 10.23, 9.717], [10.112, 3.799, 6.052], [4.073, 2.819, 9.617], [3.398, 6.204, 9.036], [1.507, 2.741, 7.657], [6.496, 7.049, 11.566], [2.333, 6.886, 12.397], [4.674, 10.183, 11.332], [2.665, 7.464, 9.816], [8.38, 7.953, 17.562], [6.912, 2.984, 19.317], [10.102, 0.588, 22.448], [8.354, 9.972, 22.161], [8.562, 3.012, 15.568], [6.602, 9.65, 23.973], [8.353, 7.248, 21.969], [8.349, 1.999, 21.962], [6.406, 4.84, 18.753], [4.572, 3.899, 19.375], [4.677, 9.01, 18.339], [4.851, 8.503, 23.55], [10.13, 0.715, 20.376], [4.895, 6.312, 18.382], [1.35, 8.504, 23.554], [1.35, 4.726, 22.164], [1.283, 0.979, 18.027], [4.851, 9.973, 22.158], [8.35, 3.25, 23.548], [6.618, 6.019, 20.366], [8.352, 4.724, 22.161], [9.482, 0.433, 15.444], [8.341, 1.565, 19.738], [3.102, 1.957, 23.917], [3.106, 7.209, 23.926], [3.113, 6.186, 20.315], [6.601, 5.837, 22.452], [1.614, 8.738, 18.071], [10.39, 4.798, 18.716], [7.666, 1.667, 12.972], [4.849, 4.725, 22.162], [6.598, 7.209, 23.921], [6.6, 1.958, 23.915], [3.09, 1.047, 20.141], [8.4, 5.477, 18.47], [4.847, 7.25, 21.966], [9.832, 2.912, 19.171], [4.849, 1.999, 21.961], [10.098, 1.956, 23.92], [1.35, 9.974, 22.161], [3.101, 0.588, 22.446], [1.348, 7.252, 21.971], [2.452, 2.11, 15.11], [8.392, 7.297, 19.665], [8.352, 8.502, 23.552], [1.386, 7.6, 19.84], [3.1, 9.65, 23.974], [1.348, 2.001, 21.964], [4.85, 3.25, 23.547], [10.103, 9.649, 23.977], [10.098, 7.207, 23.93], [1.169, 1.926, 19.796], [10.1, 5.84, 22.455], [3.164, 5.127, 18.497], [1.349, 3.252, 23.55], [6.603, 0.587, 22.446], [3.1, 5.84, 22.454], [4.305, 1.38, 16.013], [8.332, 0.465, 18.122], [1.746, 3.717, 19.081], [6.518, 0.719, 20.334], [4.835, 7.671, 19.893], [3.015, 10.093, 18.357], [5.024, 2.02, 19.826], [6.6, 4.398, 23.975], [3.043, 8.771, 20.152], [9.843, 5.168, 13.874], [10.164, 6.018, 20.347], [4.573, 1.373, 17.972], [10.1, 4.397, 23.977], [7.83, 1.367, 14.876], [3.099, 4.398, 23.977], [3.319, 10.24, 16.34], [3.869, 6.346, 13.535], [6.755, 8.453, 19.71], [5.294, 5.812, 14.799], [6.63, 9.466, 17.491], [0.867, 8.84, 11.475], [0.354, 2.344, 16.137], [8.596, 5.314, 15.66], [3.678, 4.532, 16.628], [5.169, 3.066, 15.031], [0.854, 4.57, 12.756], [1.406, 6.191, 18.338], [3.165, 1.758, 13.265], [6.413, 3.102, 12.411], [10.03, 8.474, 19.661], [10.108, 9.501, 17.432], [2.515, 3.72, 11.839], [6.388, 4.637, 16.732]]}, "structure_after_r2SCAN": {"cell_angstrom": [10.5, 10.5, 29.0], "elements": "O Si O O O O Si O O O Si O O Si O O Si Si Si O O Si O O O Si Si O Si O O O Si O O Si Si O O Si O Si O Si O O O O Si Si O O Si O O Si O O Si O O O O O O O Si O O O Si O O O Hf O O O O O Hf O O Hf O O Hf O O O Hf O O O Hf O O O Hf O Hf O O O O O O O O O O O Hf O O Hf Hf Hf O O Hf O O Hf Hf Hf Hf Hf Hf Hf O O O Hf Hf Hf O O O O O O Hf O O Hg O O La O La La O O Hg O Hg Hg O La O O", "tags": "010010001011001101110100101100110100100110001000000100100001011101101111112212221112112212212112212111222112122222112122222121222111111121111212111111111111111111", "positions_angstrom": [[7.891, 5.193, 6.161], [9.348, 1.757, 10.233], [6.822, 0.282, 7.891], [1.609, 0.13, 7.842], [1.78, 2.057, 10.044], [0.536, 1.276, 5.72], [8.693, 3.921, 6.825], [8.406, 7.182, 7.863], [6.027, 9.562, 12.012], [0.491, 7.145, 7.755], [8.906, 4.674, 9.918], [7.82, 1.751, 9.71], [2.058, 3.404, 5.211], [9.74, 7.282, 8.801], [9.752, 6.084, 9.941], [7.037, 8.825, 9.712], [4.563, 2.6, 8.1], [2.338, 8.069, 11.307], [5.388, 4.604, 15.801], [10.747, 4.618, 16.804], [5.439, 8.671, 7.594], [9.907, 9.32, 11.006], [3.94, 5.146, 5.073], [1.858, 6.798, 5.482], [4.936, 6.036, 9.636], [4.308, 0.776, 5.771], [6.002, 5.671, 10.819], [8.606, 8.713, 11.812], [6.03, 9.64, 8.745], [7.02, 7.79, 5.688], [4.445, 1.193, 11.837], [3.415, 9.232, 11.653], [7.302, 1.797, 8.157], [9.8, 8.743, 9.487], [4.41, 7.724, 5.327], [0.564, 7.515, 6.159], [7.064, 8.532, 11.307], [9.622, 7.086, 5.531], [4.414, 2.258, 5.022], [2.723, 3.421, 10.26], [9.782, 0.461, 11.142], [1.221, 1.483, 8.644], [6.127, 2.892, 8.198], [3.434, 6.524, 5.809], [5.32, 4.668, 11.879], [3.928, 3.719, 7.145], [5.436, 10.142, 5.414], [4.317, 1.161, 7.363], [8.194, 6.815, 6.282], [3.628, 3.622, 5.556], [8.135, 2.38, 6.873], [6.442, 0.733, 15.817], [0.884, 2.815, 6.14], [3.536, 6.479, 7.418], [10.124, 1.439, 8.847], [1.424, 10.497, 6.22], [8.848, 4.271, 8.386], [2.868, 0.084, 5.483], [5.616, 8.594, 5.978], [9.559, 3.356, 10.712], [0.703, 9.109, 5.901], [7.389, 4.959, 10.354], [2.533, 4.853, 9.455], [4.89, 10.244, 9.715], [10.112, 3.799, 6.052], [4.083, 2.81, 9.617], [3.404, 6.192, 9.04], [1.507, 2.741, 7.657], [6.48, 7.044, 11.572], [2.44, 6.884, 12.404], [4.674, 10.195, 11.331], [2.672, 7.454, 9.816], [8.642, 8.306, 17.789], [7.272, 3.202, 19.425], [10.476, 0.75, 22.551], [8.729, 10.134, 22.264], [8.883, 3.132, 15.511], [6.977, 9.812, 24.076], [8.727, 7.41, 22.072], [8.724, 2.16, 22.065], [6.77, 5.034, 18.797], [4.936, 4.077, 19.473], [4.974, 9.092, 18.388], [5.226, 8.664, 23.653], [10.508, 0.914, 20.486], [5.244, 6.446, 18.447], [1.725, 8.666, 23.657], [1.725, 4.887, 22.267], [1.621, 1.166, 18.161], [5.225, 10.134, 22.262], [8.725, 3.411, 23.651], [6.998, 6.151, 20.442], [8.726, 4.885, 22.264], [9.761, 0.544, 15.46], [8.748, 1.846, 19.892], [3.477, 2.119, 24.02], [3.48, 7.37, 24.029], [3.472, 6.33, 20.4], [6.976, 5.999, 22.556], [1.964, 8.921, 18.203], [10.748, 5.011, 18.772], [7.81, 1.714, 12.999], [5.224, 4.886, 22.265], [6.972, 7.371, 24.024], [6.975, 2.119, 24.018], [3.463, 1.23, 20.25], [8.755, 5.715, 18.477], [5.222, 7.411, 22.069], [10.214, 3.194, 19.424], [5.224, 2.16, 22.064], [10.472, 2.118, 24.023], [1.725, 10.135, 22.264], [3.475, 0.75, 22.55], [1.722, 7.413, 22.074], [2.757, 2.344, 15.203], [8.72, 7.498, 19.77], [8.727, 8.663, 23.655], [1.735, 7.76, 19.946], [3.474, 9.812, 24.077], [1.722, 2.162, 22.067], [5.224, 3.411, 23.65], [10.477, 9.81, 24.08], [10.473, 7.368, 24.033], [1.54, 2.129, 19.918], [10.475, 6.001, 22.558], [3.524, 5.268, 18.582], [1.724, 3.413, 23.653], [6.978, 0.748, 22.549], [3.474, 6.001, 22.557], [4.64, 1.634, 16.194], [8.854, 0.849, 18.208], [2.101, 3.891, 19.121], [6.922, 0.897, 20.383], [5.159, 7.806, 19.981], [3.37, 10.262, 18.498], [5.405, 2.232, 19.964], [6.975, 4.559, 24.078], [3.397, 8.935, 20.289], [10.006, 5.393, 13.796], [10.52, 6.186, 20.429], [5.027, 1.479, 18.142], [10.475, 4.558, 24.08], [8.104, 1.471, 14.913], [3.474, 4.559, 24.08], [3.604, 10.541, 16.477], [3.986, 6.346, 13.545], [7.051, 8.627, 19.944], [5.441, 5.896, 14.811], [6.958, 9.953, 17.917], [0.858, 8.773, 11.489], [0.645, 2.429, 16.228], [8.899, 5.414, 15.689], [4.079, 4.461, 16.767], [5.532, 3.183, 15.015], [0.959, 4.643, 12.733], [1.778, 6.368, 18.4], [3.401, 1.81, 13.402], [6.512, 3.125, 12.461], [10.388, 8.643, 19.799], [10.45, 9.687, 17.565], [2.552, 3.701, 11.844], [6.729, 4.798, 16.734]]}, "run_times": ["melt and quench of 2 cells with the learned potential PET-MAD, 64 runs (162 atoms): 2,483 to 5,645 s each on 4 vCPUs (AMD EPYC, Intel Xeon).", "r²SCAN relaxation, 117 runs (162 atoms): 129 to 1,489 s each on 16 vCPUs (AMD EPYC, Intel Xeon).", "HSE06 single point, 3 runs (162 atoms): 426 to 849 s each on 16 vCPUs (AMD EPYC, Intel Xeon)."]}